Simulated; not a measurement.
{"formula": "VRuGe", "space_group": "P-3m1", "property": "Bader charges", "method": {"name": "r²SCAN, with Bader's analysis of the density", "program": "our DFT code", "known_error": "In our tests on over 100 crystals, our DFT code's and VASP's mean charges of an element differed by 0.01 e in the median, and by about 0.3 e at most, in perchlorates, where our DFT code's match a calculation with all the electrons."}, "notes": ["Sites are numbered by element in the order of the structure's list, and are given only where an element's atoms differ by 0.05 e or more.", "A Bader charge is not an oxidation state: in a salt it's usually smaller, and in an alloy it also counts how the atoms share the space.", "Our own script averages the atoms' charges, and gives any maximum of the density on a bond between two like atoms of a non-metal or metalloid to those atoms.", "Electrons between the atoms, as in an electride, count as an atom's unless the density has a maximum there.", "The remaining notes are on the crystal's structure and ground state.", "r²SCAN can give a metal moments that are too large, or that the real one lacks, and can choose the wrong order.", "r²SCAN's large moments on V made several metals' volumes over 5% too large in our tests."], "values": {"mean_charges_e": {"V": 0.96, "Ru": -0.82, "Ge": -0.14}, "charges_of_unlike_sites_e": {"V1": 1.02, "V2": 0.91}, "mean_basin_volumes_Å3": {"V": 10.1, "Ru": 16.8, "Ge": 14.0}}, "structure": {"cell": {"a": 4.286, "c": 5.147}, "sites": [["V", "1a", 0, 0, 0], ["V", "1b", 0, 0, 0.5], ["Ru", "2d", "1/3", "2/3", 0.1902], ["Ge", "2d", "1/3", "2/3", 0.6943]], "relaxed_in": "r²SCAN", "starting_structure": "a calculated one from the Alexandria database"}, "ground_state": {"method": "r²SCAN", "program": "our DFT code", "energy_above_hull_meV_per_atom": 72, "magnetic_order": "ferrimagnetic"}, "notes_on_the_results": {"notes": ["The remaining notes are on the crystal's structure and ground state.", "The crystal's relaxation began in space group C2/m with 6 atoms in the primitive cell, and ended within 0.03 Å of the higher symmetry of space group P-3m1."]}, "run_times": {"this_property": ["Our DFT code, r²SCAN single point with Bader charges (6 atoms, 1,152 k-points, spin-polarised): 43 s on 16 vCPUs (Intel Xeon)."]}}